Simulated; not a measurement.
{"step": "N2O* → NO* + N*", "covered_by": "Cl*, 6 in the cell, or 6.0 a nm²", "face": "Rh(111)", "about": "Part of a network of reactions for the thermal atomic layer deposition of Rh on itself. The slab was cut from the crystal at rev-vdW-DF2's lattice (a = 3.811 Å), and is 6.6 Å thick, with its lowest 50% of atoms held. In rev-vdW-DF2's tests of this slab with Cl, CO and an adatom, a finer k-mesh than the energies' moved an energy of adsorption by up to 0.01 eV (0.6%), a wider cell (where the site was the same) by 0.04 eV (2.1%), and more held layers by 0.06 eV (3.0%), where the percentages are of those energies' mean size. The clean slab has no moment in rev-vdW-DF2, but r²SCAN+rVV10 has a magnetic state that is 3 meV an atom lower, which isn't used.", "method": "Plane-wave PAW DFT in our DFT code. rev-vdW-DF2 made the structures and vibrations, from starts that learned potentials proposed, and r²SCAN+rVV10, optB88-vdW and RPBE are single points on those structures. optB88-vdW is close kin to rev-vdW-DF2, so their agreement shows little. RPBE has no dispersion, so it binds large fragments too weakly, to the slab and to each other. A star marks what is adsorbed. Energies are electronic, with no zero-point energy unless they say so. PET-MAD ran with D3 dispersion. The slab is Rh64, with its lowest 32 atoms held, in a cell of 1.01 nm² by 22.5 Å, with a dipole correction. Its k-mesh is 2×2 shifted for structures and 3×3 shifted for energies, which are extrapolated from a Gaussian smearing of 0.2 eV. Each energy had a search for lower electronic states. rev-vdW-DF2's also tested for a magnet, and the other methods have spin only where it found one. In a bond or a structure the slab's atoms are marked (s) and the layer's (l), and z is from the slab's highest atom under the layer alone. Atoms count as bonded within 1.22 times the sum of their covalent radii plus 0.1 Å, and hollows of different stacking aren't told apart. Wavenumbers are with the slab held still, so by the reduced mass the stretch of a bond to one of its atoms is too low, by up to about half where that atom is much the lighter. The layer is held still too, so the stretch of a heavy atom's bond to one of its light atoms can be several times too low. The layer's copies are spectators, and whatever the equation names is added to them. Every structure has that same count, which stay whole on the slab but are arranged anew, and its energy is taken against the layer alone, as its own search arranged it, which needn't be the lowest way. What is added can squeeze the spectators into the rest of a small cell, which can cost more than on a wide face at this coverage. Only a metal atom that is added, bare or in a complex, may bond to spectators, and not if one of its ligands is their like. Any other bond to one counts as another species, and so as another step. Whether such a layer would form, or last at a process's temperature, isn't tested here. Each reactant and product is at its lowest found, in a cell of its own with the whole layer. But N2O* was sought by landing the free molecule, so a lower form may lie behind a barrier. A path may pass through such a form, and the values still count from the given one.", "the_layer_alone_in_rev-vdW-DF2": {"copies_by_their_bonds": {"Cl to 3 Rh": 4, "Cl to 2 Rh": 2}}, "search": "The learned potential PET-MAD began 18 scans and 40 guesses with the bonds half made, tried tops in 64 further arrangements of the spectators, and refined the lowest. DFT tried 3 of its lowest paths, and a lower one may exist. Moves between sites, of the spectators too, are taken to be faster than the step.", "known_errors": ["Against 15 barriers of small molecules on Ru, Rh, Ir and NiAl, derived from measurements (three are those of functionals that match molecular beams, one of them RPBE), the mean absolute error was 0.41 eV (46% of the mean size) in rev-vdW-DF2, 0.50 (55%) in r²SCAN+rVV10, 0.35 (39%) in optB88-vdW and 0.16 (18%) in RPBE. On average rev-vdW-DF2 put the 7 from the gas 0.56 eV (77%) too low, the 5 splittings on the surface 0.29 eV (31%) too low and the 3 recombinations 0.28 eV (22%) too high. In rev-vdW-DF2, 29 differences between them of over 0.2 eV (0.87 on average) were 58% off, and 86% had the right sign. So rev-vdW-DF2 missed our pass mark (0.2 eV and 25%, with differences under 50% off and 85% right in sign). RPBE met it. Trends between faces are barely tested. No measured case had a halogen, a precursor or a large ligand, or was on Mo or a silicide.", "That check is of clean faces. Among spectators only two values were checked, water's binding among O on Ru and CO's barrier to burning among O on Rh (with 0.44 of a layer, against the measured 0.5), and the mean absolute error was 0.18 eV (20% of the mean size) in rev-vdW-DF2, 0.33 (37%) in r²SCAN+rVV10, 0.18 (21%) in optB88-vdW and 0.27 (30%) in RPBE. These are too few for a pass.", "A lower arrangement may exist. A fragment that is no step's reactant has seldom had such a start.", "Of 161 random states and tops on covered faces, a search twice as long from another seed found one lower by over 0.1 eV for 29 (18%), by 1.12 eV at most, and only a higher one for 25. It found one for 1 of the 2 that had none.", "In 14 random cases with no spin in the narrower cells, VASP's r²SCAN+rVV10 gave the saddles' heights over their two ends within 0.008 eV of this program's on average (1.0% of their mean size), and 0.04 eV at worst."], "outcome": "The top is a saddle that was converged on DFT's forces, with a negative curvature along its mode. DFT relaxations from its two sides gave the structures before and after it. Those could stop at 0.05 eV/Å, so either may be a shelf and no true minimum.", "top_above_the_reactants_eV": {"covered": {"rev-vdW-DF2": 0.65, "r²SCAN+rVV10": 0.73, "optB88-vdW": 0.66, "RPBE": 0.89, "range": "0.24 eV, 33% of their mean size (0.08 eV without RPBE)"}, "clean": {"rev-vdW-DF2": 0.2, "r²SCAN+rVV10": 0.16, "optB88-vdW": 0.19, "RPBE": 0.37}}, "top_above_the_free_molecule_eV": {"covered": {"rev-vdW-DF2": 0.13, "r²SCAN+rVV10": 0.08, "optB88-vdW": 0.09, "RPBE": 0.93, "range": "0.85 eV, 276% of their mean size (0.05 eV without RPBE)", "signs": "agree"}, "clean": {"rev-vdW-DF2": -0.4, "r²SCAN+rVV10": -0.63, "optB88-vdW": -0.38, "RPBE": 0.59}}, "top_above_the_products_eV": {"covered": {"rev-vdW-DF2": 1.64, "r²SCAN+rVV10": 1.83, "optB88-vdW": 1.57, "RPBE": 1.4, "range": "0.43 eV, 27% of their mean size (0.26 eV without RPBE)"}, "clean": {"rev-vdW-DF2": 2.1, "r²SCAN+rVV10": 2.21, "optB88-vdW": 2.06, "RPBE": 2.11}}, "reaction_energy_eV": {"covered": {"rev-vdW-DF2": -0.99, "r²SCAN+rVV10": -1.1, "optB88-vdW": -0.91, "RPBE": -0.51, "range": "0.59 eV, 67% of their mean size (0.19 eV without RPBE)", "signs": "agree"}, "clean": {"rev-vdW-DF2": -1.91, "r²SCAN+rVV10": -2.05, "optB88-vdW": -1.86, "RPBE": -1.74}}, "rise_of_the_top_from_the_clean_face_eV": {"rev-vdW-DF2": 0.53, "r²SCAN+rVV10": 0.71, "optB88-vdW": 0.46, "RPBE": 0.34, "range": "0.37 eV, 73% of their mean size (0.25 eV without RPBE)", "signs": "agree"}, "entrance": "PET-MAD pressed the molecule through the layer onto the slab and lifted it off in several ways, and DFT relaxed only the highest point of the lowest one or two, with the height of its centre held and springs that keep its bonds from stretching far, which can raise it. A point whose layer then moved by over 0.8 Å is passed over, so the easiest way in may be lower. It lay 3.6 Å from the slab, and at -0.16 eV against the free molecule in rev-vdW-DF2. So no clear barrier over the gas was seen, but the potential may hide one further in. The layer moved by up to 0.4 Å in that relaxation, so a point further in may lie higher.", "rates": {"about": "By transition-state theory, at kT/h over the highest in free energy of the top and the two sides, with no tunnelling, diffusion or count of equivalent paths. Where two fragments meet, a constant is per site, and is to be multiplied by both coverages. The adsorbate's atoms vibrate harmonically on a rigid slab, with imaginary modes and those under 50 cm⁻¹ raised to that, which understates the entropy of what is loosely bound. They leave out the layer's own vibrations and the entropy of its arrangements.", "°C": [200, 300, 400], "forward": {"rev-vdW-DF2_zero_point_change_to_the_top_eV": -0.06, "rev-vdW-DF2_prefactor_over_the_top_at_300_°C_per_s": "7.9e+11", "log10_rate_constant_per_s": {"rev-vdW-DF2": [5.6, 6.7, 7.5], "r²SCAN+rVV10": [4.7, 6.0, 6.9], "optB88-vdW": [5.5, 6.6, 7.4], "RPBE": [3.1, 4.6, 5.7], "range": [2.5, 2.1, 1.8], "range_without_RPBE": [0.9, 0.7, 0.6]}}, "backward": {"rev-vdW-DF2_zero_point_change_to_the_top_eV": -0.03, "rev-vdW-DF2_prefactor_over_the_top_at_300_°C_per_s": "3.0e+13", "log10_rate_constant_per_s": {"rev-vdW-DF2": [-3.8, -0.7, 1.4], "r²SCAN+rVV10": [-5.8, -2.4, 0.0], "optB88-vdW": [-3.1, -0.1, 1.9], "RPBE": [-1.2, 1.4, 3.3], "range": [4.6, 3.8, 3.3], "range_without_RPBE": [2.7, 2.3, 1.9]}}, "from_the_gas": {"about": "Of an ideal gas that is trapped at every collision, and then either leaves or takes this step, on 15 sites a nm². It assumes a free way to where the path begins, which may be a ready hole in the layer, so the real chance may be orders of magnitude lower.", "collisions_per_site_and_s_at_10_Pa": [12000.0, 11000.0, 10000.0], "log10_chance_per_collision_if_the_way_in_is_free": {"rev-vdW-DF2": [-4.7, -4.4, -4.2], "r²SCAN+rVV10": [-4.2, -4.0, -3.8], "optB88-vdW": [-4.3, -4.0, -3.9], "RPBE": [-13.3, -11.5, -10.2], "range": [9.1, 7.5, 6.4], "range_without_RPBE": [0.5, 0.4, 0.4]}}}, "in_rev-vdW-DF2": {"apart": {"N2O*": "N to 1 Rh", "N*": "N to 3 Rh", "NO*": "N to 3 Rh"}, "along_the_path": {"before": {"eV_against_the_top_on_the_structures_mesh": -0.01, "parting_N1–N2_Å": 1.74, "bonded": "N to 3 Rh"}, "top": {"eV_against_the_top_on_the_structures_mesh": 0.0, "parting_N1–N2_Å": 1.86, "bonded": "N to 3 Rh"}, "after": {"eV_against_the_top_on_the_structures_mesh": -0.47, "parting_N1–N2_Å": 2.6, "bonded": "N to 3 Rh; N to 1 Rh"}}, "at_the_top": {"bonds_to_the_slab_Å": {"N1–Rh(s)": [1.92, 1.92, 1.93]}, "own_bonds_Å": {"N2–O3": 1.15}, "bader_charge_e": -0.52, "bader_charges_e": {"N1": -0.62, "N2": 0.48, "O3": -0.37}, "work_function_eV": {"the_layer_alone": 5.45, "with_it": 5.38}, "wavenumbers_cm-1": "30i 66 148 185 398 464 523 623 1737", "to_the_nearest_spectators_Å": ["N1–Cl(l) 3.25", "N1–Cl(l) 3.42", "O3–Cl(l) 3.44"], "structure_Å": "N1 0.00 0.00 1.15; N2 0.06 0.94 2.75; O3 -0.95 0.94 3.31; Rh(s) 1.41 -0.83 0.13; Rh(s) 0.00 1.54 0.01; Rh(s) -1.35 -0.85 0.09; Cl(l) 2.99 -0.90 2.07; Cl(l) -2.80 -1.81 1.90; Cl(l) -4.07 1.49 1.99"}}, "run_times": ["a search for a fragment's layers with the learned potential PET-MAD (80 atoms): 1,320 s on 16 vCPUs (AMD EPYC).", "anneals by molecular dynamics, and relaxations with a learned potential, and not DFT (70 atoms): 82 s on one shared H100.", "relaxations with a learned potential, and not DFT (70 atoms): 1 s on one shared H100.", "rev-vdW-DF2 relaxation of a slab in our DFT code, 4 runs (70 atoms): 43 to 54 s each on 16 vCPUs (AMD EPYC).", "rev-vdW-DF2 single point on a slab in our DFT code, with a search for lower electronic states, 3 runs (70 to 73 atoms): 22 to 263 s each on 16 vCPUs (AMD EPYC).", "a search for a fragment's poses with the learned potential PET-MAD (67 atoms): 658 s on 16 vCPUs (AMD EPYC).", "a search for a step's saddles with the learned potential PET-MAD, 2 runs (67 to 73 atoms): 582 to 1,169 s each on 16 vCPUs (AMD EPYC, Intel Xeon).", "a search for a fragment's poses among spectators with the learned potential PET-MAD (73 atoms): 663 s on 16 vCPUs (Intel Xeon).", "rev-vdW-DF2 search for a saddle and its ends in our DFT code, with the learned potential PET-MAD choosing the steps (73 atoms): 813 s on 16 vCPUs (AMD EPYC).", "r²SCAN+rVV10 single point on a slab in our DFT code, with a search for lower electronic states, 2 runs (70 to 73 atoms): 106 to 277 s each on 16 vCPUs (AMD EPYC, Intel Xeon).", "optB88-vdW single point on a slab in our DFT code, with a search for lower electronic states, 2 runs (70 to 73 atoms): 40 to 98 s each on 16 vCPUs (AMD EPYC, Intel Xeon).", "RPBE single point on a slab in our DFT code, with a search for lower electronic states, 2 runs (70 to 73 atoms): 27 to 46 s each on 16 vCPUs (AMD EPYC, Intel Xeon).", "rev-vdW-DF2 force constants of an adsorbate by finite differences in our DFT code (73 atoms): 256 s on 16 vCPUs (AMD EPYC)."]}